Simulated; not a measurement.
{"formula": "AgNbO3", "space_group": "R3c", "property": "effective masses", "method": {"name": "r²SCAN without spin–orbit coupling or phonons, as the bare bands' conductivity masses, averaged over each edge's carriers at 300 K", "program": "The DFT code and BoltzTraP2 26.3.1", "known_error": "In our tests against HSE06 with spin–orbit coupling, r²SCAN's mean masses were 8% off for the electrons of 12 semiconductors and 13% off for the holes of nine, which were mostly too light."}, "notes": ["A carrier's mass is the harmonic mean over directions.", "The distance to the next band is the least at one k-point, among the states within 0.1 eV of the edge.", "Coordinates of k are in the reciprocal axes of the conventional cell.", "The remaining notes are on the crystal's structure and ground state.", "r²SCAN puts Cu's and Ag's filled d levels too high, so such a compound's gap is typically 0.8 to 1.5 eV too narrow, and can close."], "structure": {"cell": {"a": 5.537, "c": 13.865}, "sites": [["Ag", "6a", 0, 0, 0], ["Nb", "6a", 0, 0, 0.2445], ["O", "18b", 0.001, 0.437, 0.0098]], "relaxed_in": "r²SCAN", "starting_structure": "a calculated one from the Alexandria database"}, "values": {"electron_mass_mₑ": 1.3, "electron_masses_by_direction_mₑ": {"in the ab plane": 1.6, "along c": 0.97}, "electron_density_of_states_mass_mₑ": 5.8, "effective_density_of_conduction_states_at_300_K_per_cm3": 3.5e+20, "conduction_bottom_at": "Γ", "distance_to_the_next_conduction_band_eV": 0.0, "hole_mass_mₑ": 2.9, "hole_masses_by_direction_mₑ": {"in the ab plane": 2.4, "along c": 5.5}, "hole_density_of_states_mass_mₑ": 8.5, "effective_density_of_valence_states_at_300_K_per_cm3": 6.2e+20, "valence_top_at": "near k = (0.53, 0, 0.11)", "distance_to_the_next_valence_band_eV": 0.0}, "ground_state": {"method": "r²SCAN", "program": "dft", "energy_above_hull_meV_per_atom": 15, "magnetic_order": "none"}, "notes_on_the_results": {"notes": ["Two bands meet at the conduction bottom, to within 5 meV.", "The remaining notes are on the crystal's structure and ground state.", "The crystal lies 15 meV per atom above another structure of this formula, one built by analogy in space group C2/m."]}, "run_times": {"this_property": ["r²SCAN single point with band energies, 3 runs (10 atoms, 4×4×4 k-mesh): from 6 s (bands at 2 k-points) to 26 s (bands at 151 k-points) on 4 vCPUs (Intel Xeon), summing to 47 s.", "r²SCAN single point with band energies, 4 runs (10 atoms, 4×4×4 k-mesh): from 9 s (bands at 287 k-points) to 16 s (bands at 320 k-points) on 16 vCPUs (Intel Xeon), summing to 54 s.", "BoltzTraP2, band interpolation and Boltzmann transport (10 atoms, 8 bands, 703 irreducible k-points): 32 s on 4 vCPUs (Intel Xeon).", "Together these used 20 vCPU-minutes."]}}